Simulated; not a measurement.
{"formula": "OsGa3", "space_group": "P4_2/mnm", "property": "point defect", "of": {"defect": "C on Ga's site", "site": ["Ga", "4c", 0, 0.5, 0]}, "method": {"name": "r²SCAN supercell at one k-point, searched from several starting structures in PBEsol, corrected for its size, and set against HSE06's band edges", "program": "VASP 6.6.1, with our DFT code for the band edges and the permittivity, and pydefect 0.10.1 for the correction"}, "notes": ["Charges from +1 to −1 were calculated, in a supercell of 64 atoms whose images lie 11.4 Å apart. There, at one mean-value k-point, away from Γ, VASP relaxed eleven defect structures with PBEsol, and then, with r²SCAN, the best at each charge that the defect held. A relaxation stops, often at its first step in the second functional, once it is predicted to gain under 4 meV more in the first or 8 meV in the second, and that gain is counted. One that runs out of steps may have up to 50 meV left. The size correction (after Kumagai and Oba) uses a static permittivity of 27 to 31 by axis. Of two sites it is on the one that is lowest at a charge of +1, by 1.25 eV in PBEsol. Its other charges were started only there, and on another site its levels may differ.", "Only the nearest neighbours are listed, so longer bonds may be left out.", "The remaining notes are on the crystal's structure and ground state.", "In an intermetallic compound, boride, carbide or silicide of a transition metal, the gap in r²SCAN can be too wide as well as too narrow."], "caution": "Some of these results are doubtful; see the notes after them.", "structure": {"cell": {"a": 6.483, "c": 6.788}, "sites": [["Os", "4f", 0.161, 0.161, 0], ["Ga", "4c", 0, 0.5, 0], ["Ga", "8j", 0.3456, 0.3456, 0.266]], "relaxed_in": "r²SCAN", "starting_structure": "a calculated one from the Materials Project"}, "values": {"host_band_gap_eV": 1.15, "stable_charges": [1, 0], "transition_levels": [{"charges": "+1/0", "above_valence_band_eV": 1.14, "below_conduction_band_eV": 0.01, "kind": "shallow donor"}], "formation_energy_with_fermi_level_at_valence_band_top_eV": {"+1": 2.07, "0": 3.21}, "formation_energy_with_fermi_level_in_mid_gap_eV": 2.64, "growth_for_these_energies": {"favours_the_defect": "most", "chemical_potentials_from_elements_at_0_K_eV": {"C": 0.0, "Ga": -0.39}, "in_equilibrium_with": ["elemental C", "elemental Os"]}}, "ground_state": {"method": "r²SCAN", "program": "our DFT code", "energy_above_hull_meV_per_atom": 0, "magnetic_order": "none"}, "notes_on_the_results": {"notes": ["Aligned by the mean electrostatic potential, HSE06's valence-band top lies 0.15 eV below r²SCAN's, and its conduction-band bottom 0.10 eV above r²SCAN's, whose gap is 0.89 eV with the supercell's settings. These values leave out spin–orbit coupling, which hardly changes the ground state's gap. Unless it is said below, a deep level stays put while those edges move, so its depth changes by that edge's shift.", "The level (+1/0) is shallow: no deeper state of its electron was found by a search that began in PBEsol, and a hydrogen-like model with a calculated band mass of 0.6 free-electron masses binds it by roughly 0.01 eV.", "At a charge of +1, it has 2 Os at 1.95 Å and 4 Ga at 2.91 Å, where Ga had 2 Os at 2.43 Å and 4 Ga at 2.92 Å.", "This method can miss carriers that trap themselves on low-spin Co in its oxides, so it may miss one on Os here, and a shallow level may in truth be deep. At a charge of −1 the extra electrons spread widely from each of the search's usual starting structures that settled in PBEsol, whose conduction band lies too low. A DX centre isn't ruled out."], "on_the_method": {"known_error": "Twenty donors' levels were 0.15 eV from measured ones on average, but the seven deeper than 0.1 eV were 0.4 off and the worst 1.4; formation energies were 0.5 eV off for Schottky and Frenkel pairs, nearly all in halides, and a like calculation of neutral oxygen vacancies was 0.8 eV off."}}, "run_times": {"this_property": ["Our DFT code, r²SCAN single point (16 atoms, 36 k-points): 8 s on 4 vCPUs (AMD EPYC).", "Our DFT code, HSE06 single point with band energies (16 atoms, 54 k-points, bands at 4 k-points): 3.7 min on 16 vCPUs (Intel Xeon).", "Our DFT code, r²SCAN single point with band energies (16 atoms, 5×5×5 k-mesh, bands at 4 k-points): 21 s on 4 vCPUs (Intel Xeon).", "Our DFT code, r²SCAN DFPT Γ-point phonons, permittivity and Born charges with their ground state (16 atoms, 5×5×5 k-mesh, further k-points of its own for the field's response): 2.9 min on 16 vCPUs (Intel Xeon).", "pydefect, finite-size charge corrections, 10 runs: 2 s each on 4 vCPUs (AMD EPYC), summing to 20 s.", "Its runs, timed or not, include those on the perfect crystal, and any on an element, but not those behind its hull of competing phases."]}}